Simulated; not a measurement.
{"formula": "La2Ni3Zn2", "space_group": "C2/m", "property": "orbital make-up of the electronic states", "method": {"name": "r²SCAN, with Löwdin's projections of the states", "program": "our DFT code", "known_error": "In our tests on 61 crystals, our DFT code and VASP agreed within 0.05 eV on a centre and 1 point on a share nine times in ten, but another choice of orbitals often changes a share by 10 to 60% of itself, and typically moves a centre by 0.1 eV, or by 0.3 for an early metal's d and 0.7 for a metal's p."}, "notes": ["Our DFT code projects the states on free atoms' orbitals, made orthogonal by Löwdin's method, and our own script averages over energy, so counts and shares are approximate.", "A shell's centre is the mean energy of the middle 80% of its filled states, over all its element's atoms, and its marks are the means around their 10% and 90% points. Its count includes its share of the bonds, so a formally empty shell has one too.", "In our tests against measurement (in arXiv:1505.05245 and arXiv:2007.11150), r²SCAN put the d states of Zn and Cd 1.6 to 3.2 eV too high.", "Energies are from the Fermi level, and states are counted down to −12 eV, or −17 for La 5d and Zn 3d. A shell may have gaps between its marks, so its centre is a mean and needn't be a level. Weight in a distant band can pull a mark far out, and the centre too.", "Densities of states are of both spins, and are converged to about 5%, except beside narrow peaks and in dips. Those at the Fermi level are averaged over about 0.1 eV, so beside a steep edge they take in its tail.", "The rest of the states lies in shells that aren't named, such as most elements' outer s, or in no orbital, as between the atoms. Most metals' empty p shells aren't projected on, so their neighbours' counts and shares take in part of that weight.", "The d shell of La is wide enough to take in part of the neighbours' states, so its weight in the filled states and at the Fermi level can be too high.", "The f shell of La is empty in the free atom, so its count is mixed in from other states, and its weight in the filled states and at the Fermi level depends much on the projection."], "structure": {"cell": {"a": 11.139, "b": 4.135, "c": 7.548, "beta": 126.87}, "sites": [["La", "4i", 0.2941, 0, 0.2949], ["Ni", "2a", 0, 0, 0], ["Ni", "4i", 0.0098, 0, 0.3431], ["Zn", "4i", 0.4837, 0, 0.8214]], "relaxed_in": "r²SCAN", "starting_structure": "a calculated one from the Alexandria database"}, "values": {"filled_shells": {"La 5d": {"electrons_per_atom": 2.4, "centre_eV": -2.22, "lower_mark_eV": -5.0, "upper_mark_eV": -0.4}, "La 4f": {"electrons_per_atom": 0.2, "centre_eV": -1.71, "lower_mark_eV": -3.5, "upper_mark_eV": -0.4}, "Ni 3d": {"electrons_per_atom": 8.9, "centre_eV": -1.87, "lower_mark_eV": -2.9, "upper_mark_eV": -0.9}, "Zn 3d": {"electrons_per_atom": 9.9, "centre_eV": -7.45, "lower_mark_eV": -7.8, "upper_mark_eV": -7.2}}, "states_at_the_fermi_level_per_eV_per_atom": 0.48, "mean_states_per_eV_per_atom_in_ranges_from_the_fermi_level": {"−1.5 to 0 eV": 1.01, "−0.3 to 0 eV": 0.51, "0 to 0.3 eV": 0.49, "0 to 1.5 eV": 0.78}, "shares_at_the_fermi_level_percent": {"La 5d": 40, "Ni 3d": 27, "La 4f": 4, "Zn 3d": 1, "the rest": 29}, "states_at_the_fermi_level_per_eV_per_atom_of_its_element": {"La 5d": 0.67, "La 4f": 0.068, "Ni 3d": 0.3, "Zn 3d": 0.01}}, "ground_state": {"method": "r²SCAN", "program": "our DFT code", "energy_above_hull_meV_per_atom": 43, "magnetic_order": "none"}, "notes_on_the_results": {"notes": ["Within 1.5 eV of the Fermi level the density of states, per eV and atom and averaged over about 0.1 eV, is highest (2.86) at the lower end of that range. Within 1.5 eV of the Fermi level it is lowest (0.47) at +0.10 eV."]}, "run_times": {"this_property": ["Our DFT code, r²SCAN single point with density of states (7 atoms, 10×10×10 k-mesh, 18×18×18 k-mesh for the density of states): 68 s on 16 vCPUs (AMD EPYC)."]}}